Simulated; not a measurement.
{"formula": "CaCoZn2Ga", "space_group": "P4/mmm", "property": "orbital make-up of the electronic states", "method": {"name": "r²SCAN, with Löwdin's projections of the states", "program": "our DFT code", "known_error": "In our tests on 61 crystals, our DFT code and VASP agreed within 0.05 eV on a centre and 1 point on a share nine times in ten, but another choice of orbitals often changes a share by 10 to 60% of itself, and typically moves a centre by 0.1 eV, or by 0.3 for an early metal's d and 0.7 for a metal's p."}, "notes": ["Our DFT code projects the states on free atoms' orbitals, made orthogonal by Löwdin's method, and our own script averages over energy, so counts and shares are approximate.", "A shell's centre is the mean energy of the middle 80% of its filled states, over all its element's atoms, and its marks are the means around their 10% and 90% points. Its count includes its share of the bonds, so a formally empty shell has one too.", "In our tests against measurement (in arXiv:1505.05245 and arXiv:2007.11150), r²SCAN put the d states of Zn and Cd 1.6 to 3.2 eV too high.", "Energies are from the Fermi level, and states are counted down to −12 eV, or −17 for Zn 3d, Ga 4s and Ga 4p. A shell may have gaps between its marks, so its centre is a mean and needn't be a level. Weight in a distant band can pull a mark far out, and the centre too.", "Densities of states are of both spins, and are converged to about 5%, except beside narrow peaks and in dips. Those at the Fermi level are averaged over about 0.1 eV, so beside a steep edge they take in its tail.", "The rest of the states lies in shells that aren't named, such as most elements' outer s, or in no orbital, as between the atoms. Most metals' empty p shells aren't projected on, so their neighbours' counts and shares take in part of that weight.", "The empty d shell of Ca is projected on for the shares, and not for the counts.", "The d shell of Ca is wide enough to take in part of the neighbours' states, so its weight at the Fermi level can be too high.", "The remaining notes are on the crystal's structure and ground state.", "r²SCAN puts the magnetic metals Cr, Fe and Co too low in energy beside many of their compounds, so one that has been made can seem unstable, most of all where that element is among its competing phases.", "r²SCAN can give a metal moments that are too large, or that the real one lacks, and can choose the wrong order."], "structure": {"cell": {"a": 4.581, "c": 4.468}, "sites": [["Ca", "1a", 0, 0, 0], ["Co", "1d", 0.5, 0.5, 0.5], ["Zn", "2e", 0, 0.5, 0.5], ["Ga", "1c", 0.5, 0.5, 0]], "relaxed_in": "r²SCAN", "starting_structure": "a calculated one from the Alexandria database"}, "values": {"filled_shells": {"Co 3d": {"electrons_per_atom": 8.1, "centre_eV": -2.2, "lower_mark_eV": -3.5, "upper_mark_eV": -1.2}, "Zn 3d": {"electrons_per_atom": 10.0, "centre_eV": -7.36, "lower_mark_eV": -7.6, "upper_mark_eV": -7.1}, "Ga 4s": {"electrons_per_atom": 1.5, "centre_eV": -6.53, "lower_mark_eV": -8.5, "upper_mark_eV": -3.6}, "Ga 4p": {"electrons_per_atom": 3.0, "centre_eV": -2.81, "lower_mark_eV": -5.9, "upper_mark_eV": -0.9}}, "states_at_the_fermi_level_per_eV_per_atom": 0.35, "mean_states_per_eV_per_atom_in_ranges_from_the_fermi_level": {"−1.5 to 0 eV": 0.42, "−0.3 to 0 eV": 0.22, "0 to 0.3 eV": 0.59, "0 to 1.5 eV": 0.48}, "shares_at_the_fermi_level_percent": {"Co 3d": 51, "Ga 4p": 16, "Ca 3d": 15, "Ga 4s": 1, "Zn 3d": 1, "the rest": 17}, "states_at_the_fermi_level_per_eV_per_atom_of_its_element": {"Ca 3d": 0.27, "Co 3d": 0.89, "Zn 3d": 0.004, "Ga 4s": 0.01, "Ga 4p": 0.28}}, "ground_state": {"method": "r²SCAN", "program": "our DFT code", "energy_above_hull_meV_per_atom": 149, "magnetic_order": "antiferromagnetic"}, "notes_on_the_results": {"notes": ["Within 1.5 eV of the Fermi level the density of states, per eV and atom and averaged over about 0.1 eV, is highest (0.86) at +0.35 eV. It stays above half of that from +0.08 to +0.68 eV. Within 1.5 eV of the Fermi level it is lowest (0.15) at −0.30 eV."]}, "run_times": {"this_property": ["Our DFT code, r²SCAN single point with density of states, 2 runs (10 atoms, 8×8×8 k-mesh, 14×14×14 k-mesh for the density of states, spin-polarised): 26 to 31 s each on 16 vCPUs.", "Of these, the runs added for the analysis of the shells (methods run: r²SCAN) used 8.3 vCPU-minutes.", "Of these, the runs added for the analysis of the Fermi level (methods run: r²SCAN) used 6.9 vCPU-minutes.", "A calculation may also rest on runs that weren't added for it."]}}